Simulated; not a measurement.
{"formula": "Ca4La2Bi3O2", "space_group": "I4/mmm", "property": "relaxed structure and formation energy", "method": {"name": "r²SCAN+rVV10", "program": "our DFT code"}, "notes": ["A learned potential took the relaxation's first steps, and DFT finished it. No distortion of lower symmetry was looked for, except any that an order of spins or orbitals brings, so the crystal may be unstable against one.", "The values with spin–orbit coupling rest on a further run, with no atom moved. All the others leave it out. In our tests on six compounds, our DFT code and VASP differed by 0.01 eV per atom on average in the coupling's effect on the formation energy.", "The hull is built from a list of measured and predicted phases of these elements, in the same method. Most of those were relaxed by a learned potential and then loosely by DFT, which in a few left the potential's cell as it was.", "Without spin–orbit coupling, which lowers free atoms of Tl, Pb, Bi and Po, the cohesive energy is too high.", "The states at the Fermi level are averaged over about 0.1 eV.", "A label such as Bi1 counts that element's sites, in the structure's order.", "The formation energy is relative to fcc Ca, double hcp La, rhombohedral Bi and O₂ molecules.", "Our list of phases has no other structure of this formula, so none was compared."], "values": {"formation_energy_eV_per_atom": -1.913, "energy_above_hull_meV_per_atom": 30, "cohesive_energy_eV_per_atom": 4.7, "band_gap_eV": 0.0, "states_at_fermi_level_per_eV_per_atom": 0.28, "unenhanced_sommerfeld_coefficient_mJ_per_K2_per_mol_of_atoms": 0.65, "density_g_per_cm3": 6.2, "volume_Å3_per_atom": 26.71, "magnetic_order": "none", "formation_energy_with_spin_orbit_eV_per_atom": -1.896, "band_gap_with_spin_orbit_eV": 0.0, "states_at_fermi_level_with_spin_orbit_per_eV_per_atom": 0.28, "dimensions_of_bonding": 3, "is_polar": false, "nearest_neighbours_Å": {"La–O": 2.35, "Ca–O": 2.43, "Ca–Bi": 3.2, "La–Bi": 3.39}, "neighbours": {"Ca": "2 O at 2.43 Å (158° apart), 4 Bi (2 at 3.20 and 2 at 3.40 Å) and 4 Ca at 3.37 Å", "La": "1 O at 2.35 Å and 5 Bi (4 at 3.39 and 1 at 3.45 Å)", "Bi1": "8 Ca at 3.20 Å [distorted cube]", "Bi2": "5 La (4 at 3.39 and 1 at 3.45 Å) and 4 Ca at 3.40 Å", "O": "1 La at 2.35 Å and 4 Ca at 2.43 Å [OLaCa₄ square pyramid]"}, "shortest_distances_of_other_pairs_Å": {"Ca–La": 3.69}, "lowest_mixture_of_other_formulas": [{"formula": "Ca4Bi2O", "space_group": "I4/mmm", "share_of_atoms": 0.609, "formation_energy_eV_per_atom": -1.757, "structure_is_from": "the Materials Project"}, {"formula": "La9Bi5O5", "space_group": "P4/n", "share_of_atoms": 0.3, "formation_energy_eV_per_atom": -2.381, "structure_is_by_analogy": true}, {"formula": "La2Bi", "space_group": "I4/mmm", "share_of_atoms": 0.059, "formation_energy_eV_per_atom": -0.93, "structure_is_from": "the Materials Project"}, {"formula": "CaO", "space_group": "Fm-3m", "share_of_atoms": 0.032, "formation_energy_eV_per_atom": -3.28, "structure_is_from": "the Materials Project"}], "energy_above_that_mixture_meV_per_atom": 30}, "structure": {"cell": {"a": 4.76, "c": 25.941}, "sites": [["Ca", "8g", 0, 0.5, 0.0822], ["La", "4e", 0, 0, 0.3089], ["Bi", "2a", 0, 0, 0], ["Bi", "4e", 0, 0, 0.1761], ["O", "4e", 0, 0, 0.3995]], "relaxed_in": "r²SCAN+rVV10", "before_relaxation": {"source": "a calculated one from the Alexandria database", "space_group": "I4/mmm", "cell": {"a": 4.809, "c": 26.193}, "sites": [["Ca", "8g", 0, 0.5, 0.0826], ["La", "4e", 0, 0, 0.3092], ["Bi", "2a", 0, 0, 0], ["Bi", "4e", 0, 0, 0.1768], ["O", "4e", 0, 0, 0.3988]]}}, "notes_on_the_results": {"notes": ["No moments survive from a start with parallel spins."], "on_the_method": {"known_error": "On compounds with a large volume per atom in our tests, it missed measured formation enthalpies by 0.06 eV per atom and volumes by 1.7% on average. Its competing phases and elements may have used any of our builds. Put on one zero, their energies agreed within 0.13 meV per atom in nine of ten, but about one magnetic run in fifty ended in another state."}}, "run_times": {"relaxation_and_ground_state": ["The learned potential PET-MAD, first guess at the structure, which DFT may not use (11 atoms): 11 s on 4 vCPUs (AMD EPYC).", "Our DFT code, r²SCAN+rVV10 single point, 4 runs (11 atoms): from 9 s (128 k-points, light settings) to 19 s (288 k-points) on 4 vCPUs (AMD EPYC), summing to 63 s.", "Our DFT code, r²SCAN+rVV10 relaxation (11 atoms, 128 k-points, 6 steps): 13 s on 16 vCPUs (AMD EPYC).", "Our DFT code, r²SCAN+rVV10 single point with band energies (11 atoms, 144 k-points, bands at 87 k-points): 12 s on 16 vCPUs (AMD EPYC).", "Our DFT code, r²SCAN+rVV10 single point with density of states (11 atoms, 72 k-points, 576-point k-mesh for the density of states): 11 s on 16 vCPUs (AMD EPYC).", "Our DFT code, r²SCAN+rVV10+SOC single point with density of states (11 atoms, 72 k-points, 576-point k-mesh for the density of states): 30 s on 16 vCPUs (AMD EPYC).", "Together these used 23 vCPU-minutes."]}}